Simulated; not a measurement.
{"what": "The passage of one Ga atom through monolayer 1H-MoS₂ with a vacancy of one Mo and all its six S neighbours.", "series": ["Metals through monolayer 1H-MoS₂ with a vacancy of one Mo and all its six S neighbours (the metal changes)", "Ga through openings in monolayer 1H-MoS₂ (the opening changes)"], "method": "Plane-wave PAW DFT in our DFT code, with a smooth cutoff about 450 eV, Gaussian smearing of 0.01 eV, a dipole correction and a search for lower electronic states at each minimum and top. Structures, and every value that names no other method, are from r²SCAN+rVV10 on Γ alone, at its own lattice constant. The values of HSE06+rVV10, rev-vdW-DF2, RPBE are single points at those structures, and not their own minima or saddles. HSE06's rVV10 has our DFT code's own fitted damping. RPBE has no dispersion. Each value under energies includes the change that r²SCAN+rVV10 gave on a Γ-centred 3×3 k-mesh. The periodic cell is neutral, with one guest, and the sheet free-standing, with no substrate, metal film or field. Energies are static, with no zero-point or thermal terms, and with collinear spin and no spin–orbit coupling.", "search": "The learned potential PET-MAD-S 1.6 proposed the structures: it dropped the atom on up to ten spots of each face (or of one, where they're alike) and put it at 16 random places in the sheet, all within 3.8 Å of the defect's middle. The minima and tops given here were then relaxed in r²SCAN+rVV10, with every atom free and the cell fixed, the tops by a climbing elastic band. The atom was also dropped into the widest channel in r²SCAN+rVV10 itself. The path is the lowest over all those hops, which may be joined through copies by symmetry. Hops that looked far lower than the highest weren't climbed. No path was tried on which the atom stays behind in place of one of the sheet's, so a lower route may exist.", "lab_check": "The barriers are unchecked, as we found no measured one for a metal's passage through a known opening. Against related measurements, mostly on supported sheets or bulk crystals, r²SCAN+rVV10 missed two of our marks. Taking a top under the free atom's energy plus 0.3 eV as passable, it gave 4 of 5 reported outcomes (3 of them inferred with DFT's help), but not the only one that was blocked, Au at bilayer silica. For K on graphene it gave a binding 46% (0.46 eV) stronger, and a height just over 7% lower, than those on graphite, against marks of 25% and 7%. It met our marks on 6 bond lengths in graphene's holes (1.2% off on average; 4 are EXAFS fits of N-doped carbon powders) and on adatoms' sites and magnetism (5 of 6 right, but not Co's site).", "known_errors": "The search can miss a lower path or minimum. A second one, with other random starts and twice the effort, moved 5 of 58 random cases' barriers by over 0.1 eV: one down by 0.4 eV (53%), and four up by 8 to 14%. Another learned potential led DFT to a barrier over 0.1 eV lower in 2 of 27 (by 4 to 5%), and to such a deeper minimum in 1 of 28 (by 7% of its binding). Cells about twice as large moved 10 barriers by 0.05 eV on average (1.5% of their mean, but 45% of the smallest), and their binding energies by up to 7%, though the cases that depend most on the k-mesh weren't among them. In 4 cases VASP, on the same structures, differed by up to 0.02 eV in the barrier (at most 8%) and up to 0.13 eV in the binding energy (29% of that one).", "definitions": "A minimum counts if the guest has pulled none of the sheet's atoms from its place and lies within 4.6 Å of the defect's axis, or else only where no other was found. A landing is the lowest such one that an atom dropped from that side relaxed into, which can lie within the sheet, or at which the proposed paths stopped at over 2.1 Å from the middle on that side, if the way from there has the same top. A barrier is the path's top over that landing, so it leaves out the energy to get away again afterwards. The binding energy is the free atom's and the empty sheet's, less that of the deepest minimum that counts, which needn't lie on the path. A height is over the sheet's middle plane, as that lies about the atom. The solid metal is α-Ga.", "empty_sheet": {"cell": "Mo26S48", "unstrained_lattice_constant_A": 3.172, "faces_are_alike": true, "widest_straight_channel_radius_to_the_nuclei_A": 3.09, "cell_moment_muB": {"r²SCAN+rVV10": 6.0, "HSE06+rVV10": 6.0, "rev-vdW-DF2": 6.0, "RPBE": 6.0}, "highest_filled_and_lowest_empty_level_from_the_upper_vacuum_eV": {"r²SCAN+rVV10": [-5.71, -5.42], "HSE06+rVV10": [-6.04, -5.33]}, "about": "This is the lowest form that was found from starts near the plain cut. One whose atoms have hopped to other sites could be lower.", "largest_move_as_the_opening_relaxed_A": 0.31}, "free_atom_moment_muB": {"r²SCAN+rVV10": 1.0, "HSE06+rVV10": 1.0, "rev-vdW-DF2": 1.0, "RPBE": 1.0}, "outcome": "From above the atom relaxes as far as it does from below, so no barrier was found on the way in. What holds it back is the depth of its minimum. In r²SCAN+rVV10 the opening holds the atom 4.8 eV more tightly than the perfect sheet does, so getting away costs more than passing.", "energies": {"barrier_from_above_eV": {"r²SCAN+rVV10": 0.0}, "binding_energy_eV": {"r²SCAN+rVV10": 6.25, "HSE06+rVV10": 6.33, "rev-vdW-DF2": 6.03, "RPBE": 5.45}, "deepest_minimum_over_the_solid_metal_eV": {"r²SCAN+rVV10": -3.22}, "deepest_minimum_over_an_adatom_on_the_perfect_sheet_eV": {"r²SCAN+rVV10": -4.84, "HSE06+rVV10": -4.83, "rev-vdW-DF2": -4.72, "RPBE": -4.69}}, "agreement": {"binding_energy": "The 4 functionals span 0.88 eV (14% of r²SCAN+rVV10's value), and agree on the sign."}, "landing_from_above": {"height_A": 0.0, "nearest_neighbours_A": {"Mo": [2.96, 2.96, 2.98, 2.99, 2.99, 2.99]}, "guest_hirshfeld_moment_muB": 0.02, "guest_bader_charge_e": -0.16, "largest_move_of_a_sheet_atom_A": 0.2, "cell_moment_muB": {"r²SCAN+rVV10": 1.0, "HSE06+rVV10": 1.0, "rev-vdW-DF2": 1.0, "RPBE": 1.0}, "highest_filled_and_lowest_empty_level_from_the_upper_vacuum_eV": {"r²SCAN+rVV10": [-5.9, -5.5], "HSE06+rVV10": [-6.22, -5.36]}}, "structures": {"about": "Cartesian positions in Å, from r²SCAN+rVV10, of the guest and of 24 of the sheet's atoms about its way.", "cell": [[14.276, 8.242, 0.0], [-14.276, 8.242, 0.0], [0.0, 0.0, 17.0]], "empty": ["Mo 3.09 -0.19 0.00", "S 4.68 -0.92 1.57", "S 4.68 -0.92 -1.57", "S -2.93 1.67 1.52", "S -2.93 1.67 -1.52", "Mo -1.41 2.75 0.00", "S -1.55 4.52 1.56", "S -1.55 4.52 -1.56", "Mo 1.41 2.75 0.00", "S 2.93 1.67 1.52", "S 2.93 1.67 -1.52", "S 1.55 4.52 1.56", "S 1.55 4.52 -1.56", "Mo -1.73 -2.60 0.00", "S 0.00 -3.36 1.51", "S 0.00 -3.36 -1.51", "Mo 1.73 -2.60 0.00", "S 3.16 -3.60 1.57", "S 3.16 -3.60 -1.57", "S -3.16 -3.60 1.57", "S -3.16 -3.60 -1.57", "S -4.68 -0.92 1.57", "S -4.68 -0.92 -1.56", "Mo -3.09 -0.19 0.00"], "landing_from_above": ["Ga -0.01 -0.01 0.00", "Mo 2.97 -0.08 0.00", "S 4.61 -0.88 1.54", "S 4.61 -0.88 -1.54", "S -3.01 1.74 1.55", "S -3.01 1.74 -1.55", "Mo -1.44 2.62 0.00", "S -1.54 4.44 1.54", "S -1.54 4.44 -1.54", "Mo 1.42 2.62 0.00", "S 2.98 1.72 1.55", "S 2.98 1.72 -1.55", "S 1.55 4.43 1.54", "S 1.55 4.43 -1.54", "Mo -1.53 -2.55 0.00", "S 0.00 -3.48 1.55", "S 0.00 -3.48 -1.55", "Mo 1.55 -2.55 0.00", "S 3.07 -3.55 1.54", "S 3.07 -3.55 -1.54", "S -3.06 -3.55 1.54", "S -3.06 -3.55 -1.54", "S -4.61 -0.87 1.54", "S -4.61 -0.87 -1.54", "Mo -2.98 -0.05 0.00"]}, "run_times": ["relaxation with r²SCAN+rVV10 in our DFT code (3 atoms): 6 s on 8 vCPUs (AMD EPYC).", "starting structures, relaxed by the learned potential PET-MAD-S 1.6 (74 atoms): 49 s on 4 vCPUs (AMD EPYC).", "r²SCAN+rVV10 relaxations in our DFT code, with searches for lower electronic states, 22 runs (74 to 75 atoms): 299 to 1,550 s each on 16 vCPUs (AMD EPYC, Intel Xeon).", "a search for resting places and paths, by the learned potential PET-MAD-S 1.6 (75 atoms): 167 s on 8 vCPUs (AMD EPYC).", "single points in our DFT code, with searches for lower electronic states, by r²SCAN+rVV10, rev-vdW-DF2, RPBE, 3 runs (1 to 75 atoms): 396 to 2,546 s each on 16 vCPUs (AMD EPYC, Intel Xeon).", "HSE06+rVV10 single point in our DFT code, started from r²SCAN+rVV10's, with searches for lower electronic states (75 atoms): 80 s on one H100.", "HSE06+rVV10 single point in our DFT code, started from r²SCAN+rVV10's, with searches for lower electronic states, 2 runs (1 to 74 atoms): 32 to 161 s each on one H200.", "r²SCAN+rVV10 relaxation of the solid metal in our DFT code (4 atoms): 25 s on 8 vCPUs (AMD EPYC)."]}